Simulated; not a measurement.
{"formula": "HfTi4Ta3N8", "space_group": "R-3m", "property": "relaxed structure and formation energy", "method": {"name": "r²SCAN", "program": "dft", "known_error": "On compounds other than oxides and halides in our tests, it missed measured formation enthalpies by 0.06 eV per atom and volumes by 1.6% on average. Its competing phases and elements may have used any of our builds. Put on one zero, their energies agreed within 0.13 meV per atom in nine of ten, but about one magnetic run in fifty ended in another state."}, "notes": ["A learned potential took the relaxation's first steps, and DFT finished it. No distortion of lower symmetry was looked for, except any that an order of spins or orbitals brings, so the crystal may be unstable against one.", "The values with spin–orbit coupling rest on a further run, with no atom moved. All the others leave it out.", "The hull is built from a list of measured and predicted phases of these elements, in the same method. Most of those were relaxed by a learned potential and then loosely by DFT, which in a few left the potential's cell as it was.", "In our tests the cohesive energies of 22 transition metals missed by 0.4 eV per atom on average, and a compound carries its elements' errors in proportion.", "The states at the Fermi level are averaged over about 0.1 eV.", "A label such as Ti1 counts that element's sites, in the structure's order.", "The formation energy is relative to hcp Hf, ω-Ti (lower in r²SCAN than its usual form), bcc Ta and N₂ molecules.", "Our list of phases has no other structure of this formula, so none was compared."], "values": {"formation_energy_eV_per_atom": -1.591, "energy_above_hull_meV_per_atom": 130, "cohesive_energy_eV_per_atom": 7.05, "band_gap_eV": 0.0, "states_at_fermi_level_per_eV_per_atom": 0.44, "unenhanced_sommerfeld_coefficient_mJ_per_K2_per_mol_of_atoms": 1.03, "density_g_per_cm3": 10.43, "volume_Å3_per_atom": 10.2, "magnetic_order": "none", "formation_energy_with_spin_orbit_eV_per_atom": -1.587, "band_gap_with_spin_orbit_eV": 0.0, "states_at_fermi_level_with_spin_orbit_per_eV_per_atom": 0.44, "dimensions_of_bonding": 3, "is_polar": false, "nearest_neighbours_Å": {"Ti–N": 2.13, "Ta–N": 2.19, "Hf–N": 2.21}, "neighbours": {"Hf": "6 N at 2.21 Å, 6 Ta at 3.06 Å and 6 Ti at 3.07 Å [HfN₆ octahedron]", "Ti1": "6 N at 2.13 Å, 6 Ti at 3.06 Å and 6 Ta at 3.07 Å [TiN₆ octahedron]", "Ti2": "6 N at 2.15 Å, 6 Ti at 3.06 Å, 2 Hf at 3.07 Å and 4 Ta at 3.07 Å [TiN₆ octahedron]", "Ta": "6 N at 2.19 Å, 2 Hf at 3.06 Å, 4 Ta at 3.06 Å and 6 Ti at 3.07 Å [TaN₆ octahedron]", "N1": "3 Ti at 2.15 Å and 3 Ta at 2.19 Å", "N2": "3 Ti (1 at 2.13 and 2 at 2.15 Å), 2 Ta at 2.19 Å and 1 Hf at 2.21 Å"}, "lowest_mixture_of_other_formulas": [{"formula": "TiN", "space_group": "Fm-3m", "share_of_atoms": 0.5, "formation_energy_eV_per_atom": -1.943, "structure_is_from": "the Materials Project"}, {"formula": "TaN", "space_group": "P-62m", "share_of_atoms": 0.375, "formation_energy_eV_per_atom": -1.359, "structure_is_from": "the Materials Project"}, {"formula": "HfN", "space_group": "P6_3/mmc", "share_of_atoms": 0.125, "formation_energy_eV_per_atom": -1.918, "structure_is_from": "OQMD"}], "energy_above_that_mixture_meV_per_atom": 130}, "structure": {"cell": {"a": 6.129, "c": 15.043}, "sites": [["Hf", "3a", 0, 0, 0], ["Ti", "3b", 0, 0, 0.5], ["Ti", "9d", 0.5, 0, 0.5], ["Ta", "9e", 0.5, 0, 0], ["N", "6c", 0, 0, 0.2473], ["N", "18h", 0.1655, 0.8345, 0.5803]], "relaxed_in": "r²SCAN", "before_relaxation": {"source": "a calculated one from the Alexandria database", "space_group": "R-3m", "cell": {"a": 6.166, "c": 15.085}, "sites": [["Hf", "3a", 0, 0, 0], ["Ti", "3b", 0, 0, 0.5], ["Ti", "9d", 0.5, 0, 0.5], ["Ta", "9e", 0.5, 0, 0], ["N", "6c", 0, 0, 0.2478], ["N", "18h", 0.1655, 0.8345, 0.5808]]}}, "notes_on_the_results": {"notes": ["Through its 6 N, Hf shares edges with 6 Ti and 6 Ta, and corners with 6 Ti. Through its 6 N, Ti1 shares edges with 6 Ti and 6 Ta, and corners with 6 Hf. Through its 6 N, Ti2 shares edges with 2 Hf, 6 Ti and 4 Ta, and corners with 6 Ta. Through its 6 N, Ta shares edges with 2 Hf, 6 Ti and 4 Ta, and corners with 6 Ti.", "The HfN in the mixture lies 39 meV per atom below a measured form, which is in space group Fm-3m (COD 1539063).", "No lower state came from starting with parallel or opposed spins."]}, "run_times": {"relaxation_and_ground_state": ["The learned potential PET-MAD, first guess at the structure, which DFT may not use (16 atoms): 14 s on 4 vCPUs (AMD EPYC).", "r²SCAN single point, 6 runs (16 atoms): from 12 s (6×6×6 k-mesh, light settings) to 21 s (6×6×6 k-mesh, spin-polarised, light settings) on 4 vCPUs, summing to 1.7 min.", "r²SCAN single point, 5 runs: from 9 s (16 atoms, 11×11×11 k-mesh) to 14 s (16 atoms, 6×6×6 k-mesh, spin-polarised, light settings) on 16 vCPUs, summing to 63 s.", "r²SCAN relaxation (16 atoms, 6×6×6 k-mesh, 6 steps): 7 s on 16 vCPUs (AMD EPYC).", "r²SCAN single point with band energies (16 atoms, 7×7×7 k-mesh, bands at 162 k-points): 11 s on 16 vCPUs (AMD EPYC).", "r²SCAN single point with density of states (16 atoms, 5×5×5 k-mesh, 10×10×10 k-mesh for the density of states): 9 s on 16 vCPUs (AMD EPYC).", "r²SCAN+SOC single point with density of states (16 atoms, 5×5×5 k-mesh, 10×10×10 k-mesh for the density of states): 30 s on 16 vCPUs (Intel Xeon).", "Together these used 40 vCPU-minutes."]}}